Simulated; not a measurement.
{"formula": "CuAg5Zn2", "space_group": "Amm2", "property": "orbital make-up of the electronic states", "method": {"name": "r²SCAN, with Löwdin's projections of the states", "program": "our DFT code", "known_error": "In our tests on 61 crystals, our DFT code and VASP agreed within 0.05 eV on a centre and 1 point on a share nine times in ten, but another choice of orbitals often changes a share by 10 to 60% of itself, and typically moves a centre by 0.1 eV, or by 0.3 for an early metal's d and 0.7 for a metal's p."}, "notes": ["Our DFT code projects the states on free atoms' orbitals, made orthogonal by Löwdin's method, and our own script averages over energy, so counts and shares are approximate.", "A shell's centre is the mean energy of the middle 80% of its filled states, over all its element's atoms, and its marks are the means around their 10% and 90% points. Its count includes its share of the bonds, so a formally empty shell has one too.", "In our tests against measurement (in arXiv:1505.05245 and arXiv:2007.11150), r²SCAN put the d states of Zn and Cd 1.6 to 3.2 eV too high.", "Energies are from the Fermi level, and states are counted down to −12 eV, or −17 for Zn 3d. A shell may have gaps between its marks, so its centre is a mean and needn't be a level. Weight in a distant band can pull a mark far out, and the centre too.", "Densities of states are of both spins, and are converged to about 5%, except beside narrow peaks and in dips. Those at the Fermi level are averaged over about 0.1 eV, so beside a steep edge they take in its tail."], "caution": "Some of these results are doubtful; see the notes after them.", "values": {"filled_shells": {"Cu 3d": {"electrons_per_atom": 9.8, "centre_eV": -2.63, "lower_mark_eV": -3.8, "upper_mark_eV": -2.2}, "Ag 4d": {"electrons_per_atom": 9.9, "centre_eV": -5.13, "lower_mark_eV": -6.5, "upper_mark_eV": -3.7}, "Zn 3d": {"electrons_per_atom": 10.0, "centre_eV": -7.7, "lower_mark_eV": -7.8, "upper_mark_eV": -6.9}}, "states_at_the_fermi_level_per_eV_per_atom": 0.24, "mean_states_per_eV_per_atom_in_ranges_from_the_fermi_level": {"−1.5 to 0 eV": 0.27, "−0.3 to 0 eV": 0.27, "0 to 0.3 eV": 0.25, "0 to 1.5 eV": 0.26}, "shares_at_the_fermi_level_percent": {"Ag 4d": 9, "Cu 3d": 4, "the rest": 86}, "states_at_the_fermi_level_per_eV_per_atom_of_its_element": {"Cu 3d": 0.075, "Ag 4d": 0.036, "Zn 3d": 0.004}}, "structure": {"cell": {"a": 4.57, "b": 5.667, "c": 9.713}, "sites": [["Cu", "2a", 0, 0, 0], ["Ag", "2b", 0.5, 0, 0.3332], ["Ag", "4d", 0, 0.2452, 0.7536], ["Ag", "4e", 0.5, 0.2476, 0.0785], ["Zn", "2a", 0, 0, 0.5023], ["Zn", "2b", 0.5, 0, 0.8375]], "relaxed_in": "r²SCAN", "starting_structure": "a calculated one from the Open Quantum Materials Database"}, "ground_state": {"method": "r²SCAN", "program": "our DFT code", "energy_above_hull_meV_per_atom": 65, "magnetic_order": "none"}, "notes_on_the_results": {"notes": ["Within 1.5 eV of the Fermi level the density of states, per eV and atom and averaged over about 0.1 eV, is highest (0.32) at −0.75 eV. Within 1.5 eV of the Fermi level it is lowest (0.22) at −1.20 eV.", "The rest of the states lies in shells that aren't named, such as most elements' outer s, or in no orbital, as between the atoms. At the Fermi level it is so large that the named shells are a poor description. Most metals' empty p shells aren't projected on, so their neighbours' counts and shares take in part of that weight."]}, "run_times": {"this_property": ["Our DFT code, r²SCAN single point with density of states (8 atoms, 392 k-points, 2,940-point k-mesh for the density of states): 37 s on 16 vCPUs (AMD EPYC)."]}}